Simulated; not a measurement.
{"material": "amorphous Ge₅₀Se₅₀", "family": "selector and phase-change alloys", "design": {"base": "Se", "second": "Ge", "second_percent": 50, "third": null, "third_percent": 0, "fourth": null, "fourth_percent": 0}, "nominal_atomic_percent": {"Ge": 50.0, "Se": 50.0}, "method": "One cell of this glass, which learned potentials quenched from the melt and DFT then relaxed. One cell's values scatter about the glass's. The melts were cooled under a load, which was chosen to bring six trial glasses near their measured densities. So fast a quench leaves more disorder than a real glass has, and the composition may really crystallise or unmix. VASP then calculated the cells in r²SCAN+rVV10 at one k-point, without spin. A cell counts as relaxed if no force is over 0.15 eV/Å. A learned potential proposes how the ions follow a strain or a field, and directions in which it slides are pinned. That can leave one cell's modulus a fifth too high. The moduli are Voigt's averages, an upper bound. Neighbours are counted within 0.4 Å of the sum of their covalent radii but not across four-membered rings, and their means are over the atoms. The mean bond length averages each kind of bond's median. The formation energy is from the elements' crystals and molecules, whose runs had their own cutoff and k-meshes, with no correction. The electrons' responses are plain r²SCAN's. The spectrum is of independent electrons on a finer mesh, with the empty bands raised by HSE06's shift. Tauc's line is fitted where α is 100,000 to 400,000 per cm. The index is at 1550 nm, from that spectrum alone. The index leaves out the defects' absorption, below the Tauc gap or under 0.25 eV in r²SCAN. A nearly gapless cell's index can be a fifth from the others'.", "check_against_measurements": {"summary": "Against measurements on chalcogenide films and glasses, this method's mean error, and its root-mean-square error in a change, were: density 3% low and 4% (32 cases, and 1 with no value); Young's modulus 14% low and 20% (32 cases); index 7% high and 11% (18 cases); dielectric constant κ 4% high and 24% (8 cases, and 2 with no value); Tauc gap 22% low and 29% (27 cases). Over amorphous materials of all sorts, they were 1% high and 2% for 50 bond lengths, and 1% high and 13% for 53 coordination numbers. Between like materials the Tauc gap did no better than predicting no change. There were too few cases to judge dielectric constant κ. No formation energy or thermal conductivity was compared.", "properties": {"density": {"bar": "met", "least_change_taken_as_resolved": "10%"}, "Young's modulus": {"bar": "missed, with an error in a change of 20%, against a bar of 13% and 44% for predicting no change", "least_change_taken_as_resolved": "22%"}, "refractive index": {"bar": "missed, with an error in a change of 11%, against a bar of 3.5% and 22% for predicting no change", "least_change_taken_as_resolved": "13%"}, "mean bond length": {"bar": "missed, with an error in a change of 2.7% among films, against a bar of 2% and 22% for predicting no change", "least_change_taken_as_resolved": "4%"}, "mean coordination number": {"bar": "missed, with an error in a change of 13% (15% among films), against a bar of 10% and 69% for predicting no change", "least_change_taken_as_resolved": "17%"}}, "failed": {"Tauc gap, between like materials": "an error in a change of 29%, against a bar of 9% and 24% for predicting no change"}}, "atoms_in_the_cell": {"Ge": 50, "Se": 50}, "density_g_per_cm3": 4.858, "youngs_modulus_gpa": 29.317, "mean_coordination": 3.02, "mean_bond_length_angstrom": 2.522, "formation_energy_ev_per_atom": -0.118, "static_dielectric_constant": 22.97, "refractive_index": 3.56, "tauc_gap_ev": 0.952, "bulk_modulus_gpa": 23.164, "shear_modulus_gpa": 11.372, "electronic_dielectric_constant": 11.205, "hse06_gap_between_levels_at_gamma_ev": 1.023, "failures": [], "structure_from_the_learned_potential": {"cubic_cell_side_angstrom": 13.801, "positions_angstrom": {"Ge": [[6.113, 4.656, 1.289], [8.463, 9.44, 9.772], [1.504, 4.99, 5.76], [2.901, 5.268, 7.82], [10.123, 3.4, 8.381], [9.584, 1.69, 3.656], [8.111, 9.577, 6.473], [10.513, 5.377, 5.024], [7.025, 4.866, 3.532], [2.473, 9.645, 13.657], [4.636, 12.479, 0.445], [2.975, 6.512, 11.209], [2.761, 11.37, 1.647], [5.847, 7.292, 8.001], [10.463, 9.452, 2.314], [11.87, 12.739, 2.066], [4.723, 2.706, 0.968], [4.775, 3.441, 10.486], [9.365, 13.097, 8.995], [12.092, 1.374, 6.839], [3.374, 4.102, 4.378], [5.286, 5.547, 5.113], [1.579, 0.632, 13.141], [10.501, 6.811, 9.107], [6.754, 12.402, 11.519], [0.313, 7.353, 10.83], [11.914, 11.196, 5.78], [4.308, 11.978, 4.779], [1.101, 8.639, 7.431], [12.15, 7.908, 13.476], [0.74, 10.457, 12.088], [2.542, 5.385, 13.689], [8.056, 11.651, 1.858], [3.801, 1.821, 5.36], [6.61, 12.94, 5.146], [7.271, 2.279, 11.162], [13.352, 8.797, 1.74], [12.748, 13.122, 10.936], [11.581, 1.103, 0.68], [6.571, 7.032, 12.749], [7.658, 0.064, 2.994], [13.252, 7.3, 3.762], [12.911, 4.316, 5.34], [1.129, 13.314, 5.722], [5.986, 0.594, 1.197], [9.95, 5.599, 1.149], [12.704, 2.671, 11.713], [3.938, 11.045, 10.422], [3.9, 13.68, 8.246], [0.182, 11.241, 2.314]], "Se": [[8.584, 7.332, 10.739], [13.023, 1.951, 4.747], [11.432, 7.688, 5.233], [13.175, 5.07, 2.963], [7.218, 0.415, 9.533], [8.448, 12.09, 6.598], [0.314, 10.752, 4.69], [7.593, 0.478, 13.106], [13.499, 2.457, 0.377], [4.648, 6.465, 0.842], [8.184, 9.71, 3.215], [8.738, 6.44, 3.233], [1.558, 7.333, 5.109], [9.749, 2.48, 1.302], [3.879, 10.123, 3.365], [10.776, 12.662, 4.159], [10.993, 0.747, 12.124], [12.685, 5.895, 12.301], [10.17, 9.192, 8.104], [2.235, 4.306, 9.889], [5.135, 4.404, 7.291], [13.512, 6.905, 8.5], [9.248, 5.384, 7.284], [7.48, 2.815, 4.481], [0.754, 1.111, 10.824], [12.947, 13.057, 7.472], [2.265, 1.554, 7.197], [2.715, 3.37, 2.177], [1.729, 7.785, 1.134], [12.46, 9.341, 11.502], [6.454, 9.809, 8.499], [9.687, 1.499, 6.986], [6.425, 10.847, 0.187], [3.038, 11.757, 6.822], [5.323, 7.842, 5.578], [1.444, 10.929, 9.906], [3.381, 0.133, 3.653], [3.282, 7.575, 8.627], [3.57, 2.968, 12.685], [5.422, 5.833, 10.843], [10.276, 11.485, 0.669], [3.738, 12.975, 12.087], [7.872, 4.895, 13.488], [13.653, 12.386, 13.198], [12.524, 3.138, 8.419], [9.819, 8.065, 0.239], [5.701, 0.901, 6.623], [4.115, 9.05, 12.037], [9.094, 11.32, 11.073], [9.352, 3.603, 10.587]]}}, "structure_relaxed_by_dft": {"cubic_cell_side_angstrom": 13.735, "positions_angstrom": {"Ge": [[6.094, 4.601, 1.17], [8.683, 9.26, 9.925], [1.476, 4.988, 5.691], [2.969, 5.268, 7.691], [9.853, 3.283, 8.175], [9.416, 1.602, 3.606], [8.642, 9.424, 6.73], [10.351, 5.305, 4.879], [7.041, 4.835, 3.427], [2.387, 9.604, 13.562], [4.58, 12.324, 0.463], [3.048, 6.475, 11.04], [2.626, 11.293, 1.613], [5.945, 7.262, 7.962], [10.412, 9.525, 2.244], [11.949, 13.019, 2.378], [4.702, 2.639, 0.837], [4.721, 3.266, 10.39], [9.62, 12.918, 9.392], [11.982, 1.315, 6.745], [3.359, 4.161, 4.26], [5.282, 5.625, 4.957], [1.35, 0.65, 13.144], [10.673, 6.428, 9.175], [6.721, 12.112, 11.564], [0.262, 7.221, 10.856], [11.895, 11.129, 6.12], [4.272, 12.11, 4.597], [0.979, 8.552, 7.423], [11.903, 7.962, 13.46], [0.678, 10.602, 12.063], [2.535, 5.368, 13.679], [7.964, 11.654, 2.027], [3.755, 1.867, 5.197], [6.583, 12.632, 5.333], [7.009, 1.9, 11.027], [13.146, 8.84, 1.774], [12.495, 13.215, 10.745], [11.305, 1.175, 0.382], [6.655, 7.02, 12.522], [7.388, 0.04, 3.181], [13.143, 7.297, 3.737], [12.765, 4.333, 5.326], [1.061, 13.165, 5.57], [5.911, 0.494, 1.232], [9.967, 5.226, 0.991], [12.868, 2.866, 11.474], [3.913, 11.011, 10.31], [3.809, 0.059, 8.111], [0.093, 11.21, 2.46]], "Se": [[8.69, 7.115, 10.809], [12.874, 1.985, 4.652], [11.308, 7.623, 5.182], [13.146, 5.073, 2.931], [7.149, 0.034, 9.471], [9.327, 11.76, 7.166], [0.418, 10.623, 4.745], [7.581, 0.315, 13.067], [13.437, 2.491, 0.259], [4.653, 6.458, 0.817], [8.259, 9.748, 3.413], [8.766, 6.38, 2.955], [1.526, 7.358, 5.077], [9.481, 2.715, 1.316], [3.86, 10.144, 3.303], [10.828, 12.574, 4.47], [10.871, 1.249, 11.55], [12.419, 5.907, 12.339], [10.553, 8.855, 8.469], [2.262, 4.265, 9.723], [5.23, 4.482, 7.139], [13.395, 6.696, 8.477], [9.205, 5.423, 7.173], [7.659, 3.014, 4.723], [0.788, 1.065, 10.686], [13.03, 13.06, 7.546], [2.19, 1.687, 7.014], [2.69, 3.462, 2.03], [1.552, 7.709, 0.989], [12.482, 9.272, 11.446], [6.758, 9.761, 8.548], [9.572, 1.281, 6.908], [6.409, 10.69, 0.359], [2.979, 11.83, 6.705], [5.408, 7.903, 5.574], [1.415, 11.052, 9.883], [3.142, 0.262, 3.49], [3.278, 7.572, 8.592], [3.464, 2.896, 12.549], [5.455, 5.665, 10.71], [10.21, 11.707, 0.947], [3.928, 12.952, 11.97], [7.813, 4.876, 13.257], [13.264, 12.435, 13.115], [12.271, 3.103, 8.348], [9.62, 8.278, 0.227], [5.628, 0.925, 6.453], [4.048, 9.049, 11.95], [9.239, 11.112, 11.281], [8.632, 3.608, 10.143]]}}, "run_times": ["melt and quench on a learned NEP in LAMMPS, and an anneal on PET-MAD-S 1.6, 6 runs (100 atoms): 1,397 to 1,467 s each on 4 vCPUs (AMD EPYC).", "r²SCAN+rVV10 relaxation in VASP, 6 runs (100 atoms): 383 to 1,181 s each on 16 vCPUs (AMD EPYC, Intel Xeon).", "r²SCAN response to a field in VASP, 4 runs (100 atoms): 1,326 to 2,323 s each on 16 vCPUs (AMD EPYC, Intel Xeon).", "r²SCAN+rVV10 force constants in VASP, 4 runs (100 atoms): 348 to 622 s each on 16 vCPUs (AMD EPYC, Intel Xeon).", "r²SCAN+rVV10 elastic constants in VASP, 6 runs (100 atoms): 581 to 1,309 s each on 16 vCPUs (Intel Xeon).", "HSE06 levels in VASP, 4 runs (100 atoms): 147 to 205 s each on 16 vCPUs (AMD EPYC, Intel Xeon).", "r²SCAN optical spectrum in VASP, 4 runs (100 atoms): 354 to 462 s each on 16 vCPUs (AMD EPYC, Intel Xeon)."]}